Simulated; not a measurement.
{"material": "amorphous SiO₂/largely crystalline HfO₂ with an oxide layer of 75% Y and 25% Eu", "family": "dipole layers between amorphous silica and largely crystalline hafnia", "design": {"dopant": "Y", "codopant": "Eu", "share": 25}, "added_cations_1e14_per_cm2": {"Eu": 1.81, "Y": 5.44}, "method": "Learned potentials made this structure. NEP89 quenched the two films, and PET-MAD relaxed them, and then, with every mass set to 25 u, melted the middle of the stack at 5000 K, held it at 3200 K for 4.5 ps, cooled it to 1400 K in 9 ps and then to 100 K, and relaxed it. r²SCAN in VASP at 420 eV (PAW, Γ point, dipole correction) then relaxed it for up to 12 steps, towards 0.12 eV/Å. Atoms tagged 0 stayed where the potentials put them, and those tagged 2 moved as one body. A threshold shift is the vacuum step of a blank, which is the same stack with a layer of HfO₂, less this stack's. The learned potential is poor for open 4f shells, so it melted Y in place of Eu, and only the DFT relaxation tells the two apart. There Eu is trivalent, with its 4f electrons held in the core, so their levels are left out of the gap. Our DFT code has no PAW file of Eu, Gd or Yb with 4f in the core, so VASP calculated these cells. The undoped ones are our DFT code's.", "check_against_measurements": "This method missed its check: for six elements, differences between mean shifts were 0.32 V off, where 0.25 was allowed and predicting no change gives 0.44. That supports a large change's direction, and not its size. The other quantities are unchecked. No measured shift was compared for Eu. Measured with Y alone, in other stacks: −0.14 V for 0.1 nm of its oxide, and −0.22 V for 0.7 nm (Zheng et al., IEEE Transactions on Electron Devices, 2022).", "limits": "There is no silicon channel, gate metal or fixed charge, and the layer was put at the interface by hand. The potentials have no explicit long-range electrostatics. PET-MAD's energies favour large dipoles more than r²SCAN's do, so it probably exaggerates differences between layers. The slab's free faces can set its gap. The melt's height is fixed by an assumed volume for each oxide, which the added thickness mostly repeats.", "note": "This is one small glass. Its step scatters from glass to glass by 0.6 to 1.2 V, depending on the layer, so only the mean of many is a prediction. A state's shares are of its weight inside VASP's PAW spheres, and another division would give other shares.", "zero_of_the_shifts": "The blank only adds HfO₂ to HfO₂, which should shift nothing, yet its vacuum step lies 0.26 ± 0.05 V from that of the stack with no layer, for an unknown cause. So the zero of these shifts is unsure by about that much, and those from the blank were mostly more negative than the measured ones.", "threshold_shift_of_all_cells_V": {"mean": -0.601, "standard_error": 0.073, "cells": 128, "mean_from_the_stack_with_no_layer": -0.336}, "r2SCAN": {"vacuum_step_hafnia_less_silica_eV": -0.975, "slab_gap_eV": 4.245, "highest_filled_state_shares": {"O": 0.95, "Si": 0.0, "Hf": 0.05, "Y": 0.0, "Eu": 0.0}, "lowest_empty_state_shares": {"O": 0.15, "Si": 0.01, "Hf": 0.69, "Y": 0.14, "Eu": 0.02}, "threshold_shift_V": -0.669, "largest_force_left_eV_per_angstrom": 0.076, "dopants": {"Eu": {"effective_coordination_number": 5.15, "oxygen_bond_angstrom": 2.313, "share_of_its_oxygens_on_Si": 0.6, "share_of_its_oxygens_on_Hf": 0.7}, "Y": {"effective_coordination_number": 5.62, "oxygen_bond_angstrom": 2.28, "share_of_its_oxygens_on_Si": 0.34, "share_of_its_oxygens_on_Hf": 0.72}}, "Si_O_Si_bridges": 40, "oxygens_on_one_Si": 16, "O_O_bonds": 0}, "structure_from_the_learned_potentials": {"cell_angstrom": [10.5, 10.5, 29.0], "elements": "O Si Si O O Si Si O O Si O O Si O O O O O Si O O O O O O O O O Si O O Si O O O Si Si O O O Si O O O Si O O Si O O Si Si Si O Si O O O O Si O O Si Si Si O Si Si O O O O O O Hf O Hf Hf O O O O Hf Hf O Hf O O O O O O Hf Hf O O Hf Hf O O Hf O O Hf Hf O O O O Hf Hf O O Hf O O Hf O O O O O Hf O O Hf O Hf O Hf O O O O Hf O O O Hf O O O O Hf Y O Y Y Y O Eu O O O O Y O O O O Y O Eu O", "tags": "01110100000101101000111101010101000000001111011110100011100101011101100111221122212122111222121122112212222111121121112212121211122222121122112111111111111111111111", "positions_angstrom": [[0.079, 10.281, 7.757], [9.862, 1.386, 11.455], [5.544, 6.208, 10.177], [1.344, 3.623, 9.936], [1.404, 2.57, 7.553], [6.74, 3.672, 9.143], [5.028, 10.358, 7.121], [2.867, 2.865, 5.443], [10.083, 4.404, 7.776], [9.795, 4.608, 6.165], [2.537, 8.238, 8.525], [7.904, 3.621, 10.239], [1.362, 2.436, 5.931], [5.394, 0.227, 11.08], [3.377, 2.111, 11.138], [9.0, 10.304, 5.598], [9.648, 10.304, 11.977], [5.268, 10.115, 8.7], [1.043, 3.939, 8.353], [8.203, 4.44, 5.814], [8.607, 9.383, 9.705], [3.733, 6.87, 12.219], [2.092, 4.003, 12.503], [0.489, 9.141, 10.032], [4.459, 1.349, 6.817], [2.788, 0.124, 14.851], [0.972, 0.906, 5.541], [3.508, 9.097, 10.724], [0.024, 10.211, 6.119], [9.626, 9.293, 14.726], [4.045, 9.175, 6.588], [5.019, 1.862, 11.057], [6.815, 3.069, 7.597], [0.403, 8.743, 5.598], [2.076, 5.134, 7.958], [9.358, 0.05, 8.809], [3.682, 5.298, 8.18], [0.218, 3.483, 5.404], [10.279, 6.094, 5.715], [7.656, 1.917, 5.478], [2.754, 7.898, 11.514], [8.948, 5.425, 13.501], [9.497, 7.727, 11.845], [3.492, 3.618, 14.735], [0.621, 7.326, 6.338], [4.036, 5.636, 9.751], [0.867, 1.84, 11.795], [4.993, 9.406, 10.133], [5.67, 7.889, 10.102], [2.228, 7.192, 6.127], [2.784, 9.081, 14.223], [4.264, 2.882, 6.289], [7.805, 0.562, 6.343], [8.265, 0.832, 7.888], [1.956, 2.928, 11.287], [5.541, 2.717, 9.801], [6.383, 5.304, 9.082], [6.435, 10.212, 6.338], [4.238, 3.925, 7.546], [9.506, 8.581, 16.179], [4.31, 6.599, 7.426], [1.653, 7.086, 10.577], [3.308, 7.849, 7.136], [2.026, 4.102, 14.148], [1.14, 7.896, 9.209], [9.762, 1.244, 9.855], [7.058, 3.302, 6.026], [9.63, 9.002, 10.95], [1.981, 8.682, 12.783], [5.545, 3.432, 5.409], [0.199, 7.421, 7.922], [6.077, 5.819, 11.678], [3.558, 8.772, 17.134], [4.244, 6.305, 15.202], [4.085, 3.599, 22.07], [0.204, 3.602, 23.544], [4.067, 8.815, 19.134], [2.105, 10.412, 16.955], [5.501, 5.354, 21.587], [2.971, 5.349, 21.782], [2.645, 0.098, 23.592], [6.404, 0.286, 15.012], [6.749, 1.848, 23.17], [0.382, 8.817, 19.41], [8.223, 5.35, 21.782], [6.75, 8.848, 23.17], [1.594, 5.6, 14.616], [1.363, 6.894, 18.641], [9.686, 7.008, 15.672], [7.895, 7.098, 23.594], [5.454, 3.602, 23.542], [5.498, 1.852, 21.585], [0.096, 5.46, 19.257], [1.5, 8.847, 23.172], [6.287, 5.024, 14.188], [8.591, 4.093, 16.151], [1.5, 5.348, 23.173], [4.087, 7.1, 22.071], [9.572, 7.286, 19.991], [8.832, 1.498, 15.435], [1.5, 1.848, 23.17], [0.204, 0.102, 23.544], [0.498, 3.927, 17.93], [9.337, 3.599, 22.07], [9.336, 7.101, 22.07], [0.203, 7.104, 23.546], [0.249, 1.853, 21.587], [9.696, 10.389, 19.827], [9.286, 3.827, 19.908], [5.27, 6.746, 13.526], [4.863, 5.248, 19.37], [2.972, 8.848, 21.782], [3.918, 5.226, 17.572], [7.992, 5.873, 15.186], [7.895, 0.098, 23.593], [4.372, 0.109, 19.959], [7.922, 4.246, 18.19], [8.61, 2.26, 17.926], [2.645, 7.096, 23.595], [2.972, 1.851, 21.781], [8.048, 8.667, 16.904], [8.222, 8.85, 21.782], [5.09, 4.625, 15.976], [2.646, 3.598, 23.596], [6.8, 5.539, 19.356], [9.336, 0.1, 22.069], [5.776, 8.291, 18.328], [4.787, 1.728, 18.868], [4.154, 3.477, 19.906], [4.085, 0.1, 22.069], [5.453, 0.104, 23.543], [0.251, 5.354, 21.588], [8.222, 1.85, 21.78], [5.453, 7.102, 23.546], [7.106, 1.679, 16.585], [0.25, 8.852, 21.586], [0.122, 9.019, 17.305], [6.046, 0.519, 17.744], [6.75, 5.348, 23.172], [5.5, 8.852, 21.587], [3.992, 6.984, 19.95], [0.644, 1.254, 17.235], [7.896, 3.598, 23.595], [10.217, 2.81, 16.259], [8.311, 0.259, 13.828], [5.648, 2.378, 12.479], [5.814, 8.92, 16.149], [2.414, 6.661, 16.564], [10.326, 1.906, 19.268], [2.076, 9.752, 18.975], [7.527, 4.06, 12.312], [6.09, 3.209, 18.018], [4.368, 8.717, 14.138], [5.82, 2.764, 15.515], [8.772, 2.076, 12.429], [7.675, 7.474, 18.8], [0.92, 3.076, 14.748], [1.784, 8.297, 15.229], [3.411, 1.301, 17.527], [6.663, 5.623, 16.79], [0.117, 7.119, 13.641], [9.084, 5.896, 18.06], [4.547, 1.641, 14.27], [6.829, 7.59, 14.563]]}, "structure_after_r2SCAN": {"cell_angstrom": [10.5, 10.5, 29.0], "elements": "O Si Si O O Si Si O O Si O O Si O O O O O Si O O O O O O O O O Si O O Si O O O Si Si O O O Si O O O Si O O Si O O Si Si Si O Si O O O O Si O O Si Si Si O Si Si O O O O O O Hf O Hf Hf O O O O Hf Hf O Hf O O O O O O Hf Hf O O Hf Hf O O Hf O O Hf Hf O O O O Hf Hf O O Hf O O Hf O O O O O Hf O O Hf O Hf O Hf O O O O Hf O O O Hf O O O O Hf Y O Y Y Y O Eu O O O O Y O O O O Y O Eu O", "tags": "01110100000101101000111101010101000000001111011110100011100101011101100111221122212122111222121122112212222111121121112212121211122222121122112111111111111111111111", "positions_angstrom": [[0.079, 10.281, 7.757], [9.849, 1.228, 11.488], [5.565, 6.167, 10.169], [1.286, 3.57, 9.922], [1.404, 2.57, 7.553], [6.748, 3.634, 9.132], [5.028, 10.358, 7.121], [2.867, 2.865, 5.443], [10.083, 4.404, 7.776], [9.795, 4.608, 6.165], [2.537, 8.238, 8.525], [7.938, 3.523, 10.18], [1.362, 2.436, 5.931], [5.321, 0.156, 11.071], [3.324, 2.031, 11.054], [9.0, 10.304, 5.598], [9.656, 10.133, 11.955], [5.268, 10.115, 8.7], [1.043, 3.939, 8.353], [8.203, 4.44, 5.814], [8.628, 9.333, 9.651], [3.684, 6.661, 12.138], [1.973, 3.881, 12.453], [0.515, 9.048, 10.055], [4.459, 1.349, 6.817], [2.558, -0.193, 14.769], [0.972, 0.906, 5.541], [3.496, 8.954, 10.753], [0.024, 10.211, 6.119], [9.377, 8.931, 14.614], [4.045, 9.175, 6.588], [4.964, 1.801, 10.992], [6.815, 3.069, 7.597], [0.403, 8.743, 5.598], [2.076, 5.134, 7.958], [9.358, 0.05, 8.809], [3.682, 5.298, 8.18], [0.218, 3.483, 5.404], [10.279, 6.094, 5.715], [7.656, 1.917, 5.478], [2.71, 7.702, 11.457], [8.817, 5.208, 13.51], [9.382, 7.569, 11.736], [3.246, 3.307, 14.676], [0.621, 7.326, 6.338], [4.058, 5.602, 9.738], [0.857, 1.697, 11.782], [4.95, 9.336, 10.108], [5.678, 7.846, 10.064], [2.228, 7.192, 6.127], [2.602, 8.772, 14.164], [4.264, 2.882, 6.289], [7.805, 0.562, 6.343], [8.265, 0.832, 7.888], [1.892, 2.82, 11.233], [5.532, 2.676, 9.773], [6.408, 5.265, 9.08], [6.435, 10.212, 6.338], [4.238, 3.925, 7.546], [9.248, 8.246, 16.082], [4.31, 6.599, 7.426], [1.634, 6.922, 10.473], [3.308, 7.849, 7.136], [1.804, 3.84, 14.087], [1.147, 7.837, 9.191], [9.759, 1.188, 9.885], [7.058, 3.302, 6.026], [9.618, 8.866, 10.891], [1.862, 8.408, 12.71], [5.545, 3.432, 5.409], [0.199, 7.421, 7.922], [6.076, 5.757, 11.661], [3.313, 8.334, 17.027], [4.034, 5.966, 15.072], [3.762, 3.045, 21.846], [-0.119, 3.047, 23.32], [3.771, 8.3, 19.013], [1.807, 9.934, 16.826], [5.178, 4.8, 21.363], [2.648, 4.794, 21.558], [2.322, -0.457, 23.368], [6.189, -0.03, 14.816], [6.426, 1.294, 22.946], [0.094, 8.308, 19.247], [7.9, 4.795, 21.558], [6.427, 8.293, 22.946], [1.364, 5.325, 14.572], [1.058, 6.433, 18.48], [9.485, 6.679, 15.63], [7.572, 6.543, 23.37], [5.131, 3.048, 23.318], [5.175, 1.297, 21.361], [-0.186, 4.972, 19.061], [1.177, 8.292, 22.948], [6.131, 4.749, 14.128], [8.269, 3.621, 16.001], [1.177, 4.793, 22.948], [3.764, 6.545, 21.847], [9.277, 6.752, 19.786], [8.603, 1.095, 15.268], [1.177, 1.294, 22.946], [-0.119, -0.453, 23.319], [0.198, 3.48, 17.729], [9.014, 3.044, 21.846], [9.013, 6.546, 21.846], [-0.12, 6.549, 23.322], [-0.074, 1.298, 21.362], [9.382, 9.866, 19.648], [9.007, 3.322, 19.705], [5.153, 6.488, 13.494], [4.62, 4.692, 19.189], [2.649, 8.294, 21.558], [3.678, 4.802, 17.406], [7.81, 5.536, 15.21], [7.572, -0.457, 23.369], [4.087, -0.395, 19.764], [7.651, 3.759, 18.071], [8.335, 1.786, 17.744], [2.322, 6.541, 23.371], [2.648, 1.296, 21.557], [7.813, 8.314, 16.84], [7.899, 8.295, 21.558], [4.864, 4.292, 15.823], [2.323, 3.044, 23.372], [6.548, 5.04, 19.234], [9.013, -0.455, 21.845], [5.514, 7.925, 18.231], [4.522, 1.227, 18.704], [3.834, 2.948, 19.705], [3.762, -0.455, 21.845], [5.13, -0.451, 23.319], [-0.072, 4.799, 21.364], [7.899, 1.296, 21.556], [5.13, 6.548, 23.322], [6.863, 1.318, 16.367], [-0.073, 8.298, 21.362], [-0.114, 8.675, 17.177], [5.785, 0.119, 17.494], [6.428, 4.793, 22.948], [5.178, 8.298, 21.363], [3.732, 6.429, 19.742], [0.392, 0.839, 17.02], [7.573, 3.043, 23.37], [9.974, 2.403, 16.086], [8.103, -0.1, 13.657], [5.558, 2.279, 12.427], [5.584, 8.645, 16.103], [2.214, 6.291, 16.45], [10.032, 1.367, 19.057], [1.779, 9.257, 18.846], [7.456, 3.849, 12.294], [5.811, 2.788, 17.898], [4.194, 8.423, 14.115], [5.577, 2.438, 15.369], [8.692, 1.848, 12.418], [7.359, 6.972, 18.628], [0.662, 2.805, 14.596], [1.566, 8.017, 15.162], [3.119, 0.81, 17.432], [6.412, 5.277, 16.722], [-0.112, 6.858, 13.582], [8.801, 5.396, 17.847], [4.312, 1.296, 14.083], [6.673, 7.285, 14.557]]}, "run_times": ["melt and quench of 2 cells with the learned potential PET-MAD, 64 runs (164 atoms): 2,312 to 5,777 s each on 4 vCPUs (AMD EPYC, Intel Xeon).", "r²SCAN relaxation in VASP, 128 runs (164 atoms): 1,114 to 4,416 s each on 16 vCPUs (AMD EPYC, Intel Xeon).", "HSE06 single point in VASP, 4 runs (164 atoms): 1,417 to 2,151 s each on 16 vCPUs (AMD EPYC)."]}